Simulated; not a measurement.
{"formula": "AsSeI", "space_group": "P2_1/c", "property": "relaxed structure and ground state", "method": {"name": "rev-vdW-DF2", "program": "VASP 6.6.1", "in_general": "The crystal is relaxed with density functional theory in VASP, a plane-wave PAW code, using rev-vdW-DF2, a nonlocal van der Waals functional, with spin. DFT starts from a learned potential's guess (PET-MAD or PET-OMat) where that lies near the starting structure, and from the starting structure too where the guess goes far. A few collinear magnetic orders are tried wherever a moment survives, and the relaxation keeps the starting symmetry unless such an order lowers it. All this is at 0 K, for perfectly ordered crystals, without zero-point energy, spin–orbit coupling or a Hubbard U. VASP gives the energies, forces and stresses, and our own optimiser moves the atoms and the cell, with the stress corrected for the finite cutoff.", "caveats": ["Spin–orbit coupling, which is left out, may narrow this gap. In our tests on 207 iodides, pooled over methods from PBE and r²SCAN to hybrids and G₀W₀, it took 0.2 eV off the gap in the median, and up to 0.5."]}, "structure": {"cell": {"a": 8.816, "b": 3.934, "c": 13.19, "beta": 130.14}, "sites": [["As", "4e", 0.2266, 0.0476, 0.3626], ["Se", "4e", 0.0948, 0.527, 0.1877], ["I", "4e", 0.359, -0.0168, 0.0788]], "relaxed_in": "rev-vdW-DF2", "starting_structure": "a measured one from the Crystallography Open Database", "before_relaxation": {"space_group": "P2_1/c", "cell": {"a": 8.839, "b": 4.189, "c": 12.729, "beta": 129.99}, "sites": [["As", "4e", 0.2187, 0.1378, 0.3608], ["Se", "4e", 0.0844, 0.5389, 0.1814], ["I", "4e", 0.3577, 0.0106, 0.0819]]}}, "values": {"volume_Å3_per_atom": 29.14, "density_g_per_cm3": 5.33, "formation_energy_eV_per_atom": -0.171, "band_gap_eV": 0.99, "least_direct_gap_eV": 1.02, "magnetic_order": "none"}, "measured": ["Measured at an unlisted temperature: a = 8.839 Å, b = 4.189 Å, c = 12.729 Å and β = 129.99° (Doklady Akademii Nauk SSSR 251, 1396, 1980; COD 1530126). The relaxed volume is 3.1% smaller. In the measured cell, the relaxed fractional coordinates put the farthest atom 0.38 Å from its measured place. One As atom's nearest I in the measured crystal lies at 2.67 Å, and in the relaxed one those two lie 2.93 Å apart. One As atom's 2 nearest Se in the measured crystal lie at a mean of 2.42 Å, and in the relaxed one the same atoms lie at a mean of 2.53 Å. Either the calculation or the measurement may be at fault, since published coordinates are often much less sure than the cell."], "notes_on_the_results": {"notes": ["Relaxed AsSeI: space group P2_1/c, 12 atoms in the primitive cell, 29.14 Å³ per atom, 5.33 g/cm³", "Neighbours: As has 3 Se (1 at 2.46, 1 at 2.60 and 1 at 2.72 Å) and 2 I at 2.93 and 3.09 Å [AsSe₃I₂ square pyramid]. Se has 3 As (1 at 2.46, 1 at 2.60 and 1 at 2.72 Å). I has 2 As at 2.93 and 3.09 Å (81° apart).", "The strongest bonds, judged by their lengths, form chains, and the shortest contact between those is As–I at 3.64 Å.", "Formation energy: −0.171 eV per atom, from grey As (space group R-3m), trigonal Se (space group P3_121) and solid I₂ (space group Cmce).", "Magnetism: no moments survive from a start with parallel spins.", "Band gap (rev-vdW-DF2): 0.99 eV, indirect, from a point near k = (0.41, 0, 0) to the zone-boundary point k = (0.5, 0, 0). At their nearest, the two edges' k-points lie 0.08 Å⁻¹ apart. The least direct gap is 1.02 eV, at the zone-boundary point k = (0.5, 0, 0). Spin–orbit coupling, which is left out, may narrow this gap. In our tests on 207 iodides, pooled over methods from PBE and r²SCAN to hybrids and G₀W₀, it took 0.2 eV off the gap in the median, and up to 0.5. Here k is in the reciprocal axes of the conventional cell."]}, "run_times": {"this_calculation": ["VASP, rev-vdW-DF2 single point (12 atoms, 12 k-points, spin-polarised, light settings): 40 s on 16 vCPUs (Intel Xeon).", "The learned potential PET-OMat, finite-difference Hessian to precondition DFT's relaxation, 3 runs (12 atoms): 12 to 15 s each on 4 vCPUs (AMD EPYC), summing to 40 s.", "VASP, rev-vdW-DF2 relaxation, 3 runs (12 atoms): from 1.8 min (12 k-points, 3 steps) to 6.0 min (72 k-points, 6 steps) on 16 vCPUs, summing to 12 min.", "VASP, rev-vdW-DF2 single point with band energies (12 atoms, 30 k-points, bands at 134 k-points): 3.3 min on 16 vCPUs (AMD EPYC).", "Together these used 4.3 vCPU-hours."]}}